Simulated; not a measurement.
{"formula": "Ba2ZnTeO6", "space_group": "Fm-3m", "property": "Seebeck coefficient against doping and temperature", "of": {"carriers": "electrons"}, "method": {"name": "Boltzmann equation at a constant relaxation time, on r²SCAN's bands with spin–orbit coupling", "program": "The DFT code and BoltzTraP2 26.3.1"}, "notes": ["BoltzTraP2 interpolated the bands from 74 k-points that symmetry leaves distinct, and misses further points near the edges by about 1 meV.", "Each mass is that of one parabolic band with as many electrons and the same conductivity or Seebeck coefficient.", "While one sign of carrier conducts, the coefficient depends on how the relaxation time changes with energy, and not on its length. The second set of values has scattering in proportion to the density of states, which in doped crystals missed measurements by more, nearly always falling short, and sometimes had the wrong sign.", "The highest power factor is sought among the dopings of 10¹⁷ to 10²¹ per cm³ that give the coefficient the carriers' own sign, and leave the Fermi level within 0.5 eV of the gap.", "Doping only moves the Fermi level in the static crystal's bands, which is crude at 10²¹ per cm³. Phonon drag and polarons are left out, and whether the crystal can be so doped or so heated isn't calculated.", "The remaining notes are on the crystal's structure and ground state.", "The gap of an oxide of Zn, Cd, In or tetravalent Sn in r²SCAN is often half the real one."], "caution": "Some of these results are doubtful; see the notes after them.", "structure": {"cell": {"a": 8.148}, "sites": [["Ba", "8c", 0.25, 0.25, 0.25], ["Zn", "4a", 0, 0, 0], ["Te", "4b", 0.5, 0.5, 0.5], ["O", "24e", 0.2617, 0, 0]], "relaxed_in": "r²SCAN", "starting_structure": "a calculated one from the Materials Project"}, "values": {"net_doping_per_cm3": [1e+18, 1e+19, 1e+20, 1e+21], "seebeck_coefficient_microvolt_per_K": {"300 K": [-311, -134, -36, null], "600 K": [-401, -211, -70, null], "900 K": [-455, -262, -101, null]}, "seebeck_coefficient_with_scattering_by_density_of_states_microvolt_per_K": {"300 K": [-262, -97, -19, null], "600 K": [-350, -165, -40, null], "900 K": [-403, -211, -61, null]}, "conductivity_over_relaxation_time_1e18_per_ohm_m_s": {"300 K": [0.11, 1.1, 9.9, null], "600 K": [0.11, 1.1, 9.8, null], "900 K": [0.11, 1.0, 9.6, null]}, "undoped_seebeck_coefficient_microvolt_per_K": {"900 K": -695}, "undoped_seebeck_coefficient_with_scattering_by_density_of_states_microvolt_per_K": {"900 K": -808}, "undoped_conductivity_over_relaxation_time_1e18_per_ohm_m_s": {"900 K": 0.001}, "undoped_carriers_of_each_sign_per_cm3": {"900 K": 8800000000000000.0}, "fermi_level_above_the_conduction_band_bottom_eV": {"300 K": [-0.03, 0.06, 0.3, null], "600 K": [-0.11, 0.03, 0.29, null], "900 K": [-0.22, -0.02, 0.28, null]}, "conductivity_mass_in_electron_masses": {"300 K": [0.25, 0.25, 0.28, null], "600 K": [0.26, 0.26, 0.29, null], "900 K": [0.27, 0.27, 0.29, null]}, "seebeck_mass_in_electron_masses": {"300 K": [0.24, 0.24, 0.26, null], "600 K": [0.24, 0.25, 0.26, null], "900 K": [0.25, 0.25, 0.26, null]}, "highest_power_factor_over_relaxation_time_1e10_W_per_m_K2_s": {"300 K": 2.0, "600 K": 5.6, "900 K": 10}, "doping_at_that_power_factor_per_cm3": {"300 K": 1e+19, "600 K": 3e+19, "900 K": 6e+19}, "seebeck_coefficient_at_that_power_factor_microvolt_per_K": {"300 K": -134, "600 K": -134, "900 K": -134}, "gap_of_these_bands_eV": 1.56}, "ground_state": {"method": "r²SCAN", "program": "dft", "energy_above_hull_meV_per_atom": 0, "magnetic_order": "none"}, "notes_on_the_results": {"notes": ["The bands have a gap of 1.56 eV, against a gap of 1.56 eV without spin–orbit coupling.", "Within 0.3 eV of their bottom, the conduction bands have minima at Γ (one valley).", "The undoped values hang on the gap, and the coefficient above all on the assumption that electrons and holes have the same relaxation time. At 900 K they hold only for a perfect crystal, since a real one's defects can outnumber so few carriers. At 900 K the coefficient can be tens of μV/K off, since the sums count no state over 18 kT from the Fermi level. At 300 and 600 K the gap is too wide for the sums to give them.", "A null Seebeck coefficient at one doping is where the Fermi level would lie over 0.5 eV beyond the gap, which wasn't calculated."], "on_the_method": {"known_error": "In our only tests with gaps over 1 eV in r²SCAN, on three oxides and TiCoSb, whose gaps reach 2.2 eV, it fell short of all 14 measured coefficients, typically by a third."}}, "run_times": {"this_property": ["r²SCAN+SOC single point with band energies, 2 runs (10 atoms, 4×4×4 k-mesh): 11 s (bands at 10 k-points) and 18 s (bands at 20 k-points) on 4 vCPUs (AMD EPYC).", "r²SCAN+SOC single point with band energies (10 atoms, 4×4×4 k-mesh, bands at 72 k-points): 15 s on 16 vCPUs (AMD EPYC).", "BoltzTraP2, band interpolation and Boltzmann transport (10 atoms, 12 bands, 74 irreducible k-points): 7 s on 4 vCPUs (Intel Xeon).", "BoltzTraP2, band interpolation and search for valleys (10 atoms, 12 bands, 74 irreducible k-points): 3 s on 4 vCPUs (Intel Xeon).", "Together these used 6.6 vCPU-minutes."]}}